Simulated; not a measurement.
{"formula": "LiAl3", "space_group": "Pm-3m", "property": "relaxed structure and ground state", "method": {"name": "revPBE+D3", "program": "dft", "in_general": "The crystal is relaxed with density functional theory in a plane-wave PAW code, using revPBE+D3, with spin. That is revPBE, a GGA functional, with the D3(BJ) correction for dispersion forces. DFT starts from a learned potential's guess (PET-MAD or PET-OMat) where that lies near the starting structure, and from the starting structure too where the guess goes far. A few collinear magnetic orders are tried wherever a moment survives, and the relaxation keeps the starting symmetry unless such an order lowers it. All this is at 0 K, for perfectly ordered crystals, without zero-point energy, spin–orbit coupling or a Hubbard U."}, "values": {"volume_Å3_per_atom": 15.17, "density_g_per_cm3": 2.41, "formation_energy_eV_per_atom": -0.103, "band_gap_eV": 0.0, "magnetic_order": "none"}, "structure": {"cell": {"a": 3.929}, "sites": [["Li", "1a", 0, 0, 0], ["Al", "3c", 0, 0.5, 0.5]], "relaxed_in": "revPBE+D3", "starting_structure": "a calculated one from the Materials Project", "before_relaxation": {"space_group": "Pm-3m", "cell": {"a": 3.996}, "sites": [["Li", "1a", 0, 0, 0], ["Al", "3c", 0, 0.5, 0.5]]}}, "notes_on_the_results": {"notes": ["Relaxed LiAl₃: space group Pm-3m, 4 atoms in the primitive cell, 15.17 Å³ per atom, 2.41 g/cm³", "Neighbours: Li has 12 Al at 2.78 Å [cuboctahedron]. Al has 4 Li at 2.78 Å and 8 Al at 2.78 Å [cuboctahedron]. The shortest Li–Li distance is 3.93 Å.", "Formation energy: −0.103 eV per atom, from bcc Li (space group Im-3m) and fcc Al (space group Fm-3m).", "Magnetism: no moments survive from a start with parallel spins.", "Band gap (revPBE+D3): none, so it is a metal. The density of states at the Fermi level, averaged over about 0.1 eV, is 0.31 per eV per atom."]}, "run_times": {"this_calculation": ["revPBE+D3 single point, 3 runs (4 atoms): from 3 s (128 k-points, spin-polarised) to 4 s (500 k-points, light settings) on 4 vCPUs (AMD EPYC), summing to 10 s.", "revPBE+D3 relaxation, 2 runs (4 atoms): 4 s (686 k-points, 5 steps) and 6 s (3,456 k-points, 4 steps) on 4 vCPUs (AMD EPYC).", "revPBE+D3 single point with band energies (4 atoms, 686 k-points, bands at 140 k-points): 4 s on 4 vCPUs (AMD EPYC).", "s-dftd3, D3 dispersion energies at several volumes (4 atoms): 1 s on 4 vCPUs (AMD EPYC).", "Together these used 1.7 vCPU-minutes."]}}